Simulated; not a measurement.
{"formula": "RhPoBr", "space_group": "C2/m", "property": "band gap", "method": {"name": "HSE06, without phonons or spin–orbit coupling, but for the values that name the coupling", "program": "dft", "known_error": "In our tests on 13 compounds of Ru, Rh or Os without moments, to which it gave under 2.3 eV, HSE06's gap was always wider than the measured one, by 0.35 eV on average."}, "notes": ["HSE06's band edges were sought on its k-mesh, at points where the ground state's bands lie at or near their edges, and where its own levels pointed to a narrower gap. So a place that symmetry doesn't fix is usually taken from those bands, and is only rough.", "The change that spin–orbit coupling makes to the gap is from HSE06 made self-consistent with it.", "Coordinates of k are in the reciprocal axes of the conventional cell.", "The remaining notes are on the crystal's structure and ground state.", "Nearly all the compounds of Po from which the hull is built are copies of like elements' compounds, so a missing competing phase is likelier than usual."], "structure": {"cell": {"a": 13.54, "b": 3.808, "c": 6.889, "beta": 119.09}, "sites": [["Rh", "4i", 0.2501, 0, 0.2459], ["Po", "4i", 0.1328, 0, 0.4642], ["Br", "4i", 0.3729, 0, 0.0434]], "relaxed_in": "r²SCAN+rVV10", "starting_structure": "a calculated one, made by putting other elements into a structure from the Materials Project or the Crystallography Open Database, with its cell estimated from like compounds, by learned potentials and a fit to DFT's volumes"}, "values": {"band_gap_eV": 1.24, "gap_type": "indirect", "valence_top_at": "near k = (0.99, 0, −0.44)", "conduction_bottom_at": "near k = (0.38, 0.26, 0.3)", "least_direct_gap_eV": 1.42, "least_direct_gap_at": "zone-boundary point k = (1, 0, −0.5)", "band_gap_with_spin_orbit_eV": 1.0, "least_direct_gap_with_spin_orbit_eV": 1.27}, "ground_state": {"method": "r²SCAN+rVV10", "program": "dft", "energy_above_hull_meV_per_atom": 0, "band_gap_eV": 0.6, "band_gap_with_spin_orbit_eV": 0.55, "magnetic_order": "none"}, "notes_on_the_results": {"notes": ["The coupling changes the ground state's gap by at most a third, and on average narrows its direct gaps by under a third of the least one, so the bands are taken not to be inverted by it."]}, "run_times": {"this_property": ["HSE06 single point with band energies, 2 runs (6 atoms): 32 s (80 k-points, bands at 9 k-points) and 65 s (108 k-points, bands at 10 k-points) on 16 vCPUs (Intel Xeon).", "HSE06+SOC single point with band energies (6 atoms, 80 k-points, bands at 4 k-points): 15 min on 16 vCPUs (Intel Xeon).", "Together these used 4.4 vCPU-hours."]}}